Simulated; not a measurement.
{"formula": "Nb9O21(PO4)", "space_group": "I-4", "property": "point defect", "of": {"defect": "Ta on Nb's site", "site": ["Nb", "2a", 0, 0, 0]}, "method": {"name": "r²SCAN supercell at one k-point, searched from several starting structures in PBEsol, relaxed in VASP, given its energies by single points in our DFT code, corrected for its size, and set against HSE06's band edges", "program": "VASP 6.6.1 for the supercells' structures, with our DFT code for their energies, our DFT code for the band edges and the permittivity, and pydefect 0.10.1 for the correction", "known_error": "Twenty-nine levels of Ti to Cu, nearly all in tetrahedral semiconductors, were 0.2 eV from measured ones on average, but both in gaps of over 3.5 eV were 0.8 too high; formation energies were 0.5 eV off for Schottky and Frenkel pairs, nearly all in halides, and a like calculation of neutral oxygen vacancies was 0.8 eV off; those tests had no 4d or 5d guest. All those tests but the oxygen vacancies' had VASP's energies for the supercells, and not our DFT code's. The cells weren't relaxed again in our DFT code, which would usually change the energies only slightly."}, "notes": ["Where Ta has a partly filled d or f shell, its levels are less sure, since r²SCAN misplaces such a shell.", "An electron that might trap itself beside it wasn't sought. Only the nearest neighbours are listed, so longer bonds may be left out. In such a compound of Nb, HSE06's gap may be too wide as well as too narrow, and the levels' depths err with it. The edges' error also passes into the formation energies of charged states, and of those with a shallow or localised carrier.", "Spin–orbit coupling is left out, though it is strong in the 5d shell of Ta, so any level or spin that involves that shell is less sure.", "The remaining notes are on the crystal's structure and ground state.", "The gap in r²SCAN is typically 20 to 30% too narrow, by our tests."], "caution": "Some of these results are doubtful; see the notes after them.", "structure": {"cell": {"a": 15.671, "c": 3.823}, "sites": [["Nb", "2a", 0, 0, 0], ["Nb", "8g", 0.1093, 0.2181, -0.0068], ["Nb", "8g", 0.1131, 0.6709, -0.0036], ["P", "2c", 0, 0.5, 0.25], ["O", "2b", 0, 0, 0.5], ["O", "8g", 0.0106, 0.7198, -0.0097], ["O", "8g", 0.0508, 0.4352, 0.469], ["O", "8g", 0.053, 0.116, -0.0023], ["O", "8g", 0.1128, 0.252, 0.4912], ["O", "8g", 0.1554, 0.3553, -0.0095], ["O", "8g", 0.1753, 0.7799, 0.0175]], "relaxed_in": "r²SCAN", "starting_structure": "a measured one from the Crystallography Open Database"}, "values": {"host_band_gap_eV": 3.69, "stable_charges": null, "transition_levels": [{"charges": "+3/+2", "above_valence_band_eV": null, "below_conduction_band_eV": null}, {"charges": "+2/0", "above_valence_band_eV": null, "below_conduction_band_eV": null}], "formation_energy_with_fermi_level_at_valence_band_top_eV": {"+3": null, "+2": null, "0": -0.1}, "formation_energy_with_fermi_level_in_mid_gap_eV": -0.1, "growth_for_these_energies": {"favours_the_defect": "most", "chemical_potentials_from_elements_at_0_K_eV": {"Ta": -2.38, "Nb": -1.66}, "in_equilibrium_with": ["solid Ta₉O₂₁(PO₄) from the Materials Project"]}, "unpaired_electrons": {"+3": null, "+2": 0, "0": 0}}, "ground_state": {"method": "r²SCAN", "program": "our DFT code", "energy_above_hull_meV_per_atom": 0, "magnetic_order": "none"}, "notes_on_the_results": {"notes": ["By its imaginary polar vibration the perfect crystal would distort at 0 K, and these numbers are for the undistorted form.", "Charges from +4 to −2 were calculated, in a supercell of 105 atoms whose images lie 11.5 Å apart. There, at one mean-value k-point, away from Γ, VASP relaxed 23 defect structures with PBEsol, and then, with r²SCAN, the best at each charge that the defect held. A relaxation stops, often at its first step in the second functional, once it is predicted to gain under 4 meV more in the first or 8 meV in the second, and that gain is counted. One that runs out of steps may have up to 50 meV left. The size correction (after Kumagai and Oba) uses a static permittivity taken as 49 to over 200 by axis. In our DFT code's perturbation theory with r²SCAN a polar vibration is imaginary, at 150i cm⁻¹, so the crystal has no static permittivity of its own, and that vibration is taken as real and very soft. Of three sites it is on the one that is lowest at a charge of 0, by 0.15 and 0.17 eV in PBEsol. Its other charges were started only there, and on another site its levels may differ.", "Aligned by the mean electrostatic potential, HSE06's valence-band top lies 0.72 eV below r²SCAN's, and its conduction-band bottom 0.31 eV above r²SCAN's, whose gap is 2.65 eV with the supercell's settings. Unless it is said below, a deep level stays put while those edges move, so its depth changes by that edge's shift.", "The formation energies and levels are from single points in our DFT code with r²SCAN, at the same k-point, on the structures that VASP relaxed: the perfect cell's and the defect's at charges of +4, +3, +2 and 0, and also as the trapped hole distorts it. The elements' energies are our DFT code's too, as the chemical potentials are. The structures, the spins, the orbitals that decide which states count and the relaxation that follows a capture are VASP's. So are r²SCAN's own gap and band edges above.", "At a charge of 0, it has 6 O at 1.89 to 1.99 Å, where Nb had 6 O at 1.91 to 2.00 Å. At a charge of +3, with one unpaired electron and 86% of the atoms' spin on two O, it has 6 O at 1.83 to 2.22 Å, where Nb had 6 O at 1.91 to 2.00 Å, and one O atom has moved 1.1 Å off its site, and two O have formed a bond of 1.32 Å.", "The closed shell at a charge of +2 came out unstable beside a stable open one, from whose structure it wasn't started. So a lower form or spin of it may have been missed, and its energy and levels aren't settled.", "These numbers aren't settled, and are only for information. With the Fermi level at the valence-band top, the formation energy came out at −1.31 eV at a charge of +2.", "With the Fermi level at the valence-band top, the formation energy is −0.50 eV at a charge of +1. By these runs that charge is never stable.", "O₂ is taken as no richer than at 1000 K and 1 bar, and all else is at 0 K. With the Fermi level near enough to the valence-band top its energy is below zero, so it would form until it had pushed the Fermi level back.", "Another form of this crystal is 1 meV per atom lower, so this one may be unstable to a distortion that this supercell can't hold.", "With two or more holes, this defect may have a lower structure than the search found, since the atoms around it can then bond or move in more ways than were tried. So the values that this is likeliest to change aren't given, and the others are for the structures that were found."]}, "run_times": {"this_property": ["Our DFT code, r²SCAN single point (35 atoms, 24 k-points): 21 s on 4 vCPUs (AMD EPYC).", "Our DFT code, HSE06 single point with band energies (35 atoms, 24 k-points, bands at 4 k-points): 5.2 min on 16 vCPUs (AMD EPYC).", "Our DFT code, r²SCAN single point with band energies (35 atoms, 40 k-points, bands at 4 k-points): 15 s on 16 vCPUs (AMD EPYC).", "Our DFT code, r²SCAN DFPT Γ-point phonons, permittivity and Born charges with their ground state (35 atoms, 40 k-points, further k-points of its own for the field's response): 3.6 min on 16 vCPUs (AMD EPYC).", "pydefect, finite-size charge corrections, 30 runs: 2 to 10 s each on 4 vCPUs, summing to 2.0 min.", "Our DFT code, r²SCAN single point, 6 runs (105 atoms, 1 k-point): from 57 s (charged cell) to 3.2 min (spin-polarised, charged cell) on 4 vCPUs (Intel Xeon), summing to 9.8 min.", "Our DFT code, r²SCAN single point with band energies (35 atoms, 40 k-points, bands at 13 k-points): 67 s on 4 vCPUs (Intel Xeon).", "Its runs, timed or not, include those on the perfect crystal, and any on an element, but not those behind its hull of competing phases."]}}